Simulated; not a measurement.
{"formula": "BaPb2Sb2", "space_group": "R-3m", "property": "optical response and colour of a metal", "method": {"name": "r²SCAN+rVV10", "program": "dft", "known_error": "In our tests on 21 metals, its reflectance near 633 nm missed the measured one by 4 percentage points in the median, but by 19 to 28 in copper, TiN and AuAl₂, and in an earlier test by 38 in VN."}, "notes": ["The spectrum is that of independent particles, without local fields or spin–orbit coupling. The free electrons' damping isn't calculated, but taken as 0.1 eV. The transitions between bands are smeared by 0.1 eV, and their lifetimes, which would smooth peaks and dips, are left out.", "A reflectance is a flat surface's at normal incidence, and the colour is that of its mirror reflection in daylight. They and ε are means over polarisations. The film is free-standing and has that mean ε, and the sunlight is AM1.5G. The sphere is far smaller than the wavelength, and a value for a range is a mean over photon energy.", "Local fields would change ε most for light polarised perpendicular to its layers."], "caution": "Some of these results are doubtful; see the notes after them.", "structure": {"cell": {"a": 4.645, "c": 29.149}, "sites": [["Ba", "3a", 0, 0, 0], ["Pb", "6c", 0, 0, 0.2077], ["Sb", "6c", 0, 0, 0.409]], "relaxed_in": "r²SCAN+rVV10", "starting_structure": "a calculated one from the Alexandria database"}, "values": {"unscreened_plasma_energy_of_free_electrons_eV": null, "polarisation_of_plasmon_and_onset": "none, as they are those of the mean ε", "lowest_plasmon_eV": null, "interband_onset_eV": null, "reflectance_percent": {"450 nm": 58, "550 nm": 52, "633 nm": 49, "650 nm": 48}, "permittivity_at_633_nm": {"ε1": 22, "ε2": 19}, "interband_ε2": {"0.5 eV": 1.2, "0.75 eV": 1.6, "1 eV": 4.7, "1.25 eV": 9.9, "1.5 eV": 14, "2 eV": 20, "3 eV": 24, "5 eV": 2.7}, "colour_CIELAB": {"L*": 77, "a*": 0, "b*": -6, "C*": 6}, "sunlight_absorbed_by_an_opaque_piece_percent": 51, "daylight_through_a_10_nm_film_percent": 17, "width_of_hyperbolic_range_eV": 0.0, "absorption_of_a_small_sphere_in_water_um2_per_um3": {"400 to 700 nm": 6.9, "700 to 1350 nm": 1.8}, "mean_interband_ε2_from_800_to_2500_nm": 6.3}, "ground_state": {"method": "r²SCAN+rVV10", "program": "dft", "energy_above_hull_meV_per_atom": 0, "magnetic_order": "none"}, "notes_on_the_results": {"notes": ["In this method it is a semimetal, whose few free carriers depend on how the Fermi level is smeared. Their plasma energy comes out about 0.3 eV (0.3 across c and 0.1 along c), which is too rough to count as a value, and the plasmon gets none either.", "Up to 8 eV, the mean ε₂ of the transitions between bands has local peaks of 30 at 2.6 eV and 2.6 at 7.3 eV. It is already over 1 at 0.3 eV, the lowest energy that is looked at, so no onset is given.", "At 633 nm, by axis, ε is 24 + 24i across c and 17 + 8.6i along c. Depending on the polarisation, it reflects 53% across c and 41% along c, a contrast of 12 points.", "The absorption of a small sphere of it in water has no strong, clear peak between 0.5 and 5 eV, but rises to 149 μm² per μm³ by 5 eV. The sphere's plasmon needs ε₁ near −3.5 and a small ε₂.", "From 2.72 eV to 3.36 eV, ε₁ is negative for one polarisation and positive for another. But to count as hyperbolic it has to be larger in size than ε₂ in both, and no such range is 0.05 eV wide. Within that stretch it comes nearest at 3.14 eV, where ε is −6.9 + 22i across c and 8.4 + 26i along c.", "The remaining notes are on the crystal's structure and ground state.", "The ground state's bands, in r²SCAN+rVV10, touch or overlap only slightly, and that functional can close a real gap."]}, "run_times": {"this_property": ["r²SCAN+rVV10 single point with independent-particle optics (5 atoms, 392 k-points, 88 bands, k·p interpolation between the k-points): 49 s on 4 vCPUs (Intel Xeon)."]}}